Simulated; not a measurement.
{"formula": "NiTi3S6", "space_group": "R-3", "property": "orbital make-up of the electronic states", "method": {"name": "r²SCAN, with Löwdin's projections of the states", "program": "our DFT code", "known_error": "In our tests on 61 crystals, our DFT code and VASP agreed within 0.05 eV on a centre and 1 point on a share nine times in ten, but another choice of orbitals often changes a share by 10 to 60% of itself, and typically moves a centre by 0.1 eV, or by 0.3 for an early metal's d and 0.7 for a metal's p."}, "notes": ["Our DFT code projects the states on free atoms' orbitals, made orthogonal by Löwdin's method, and our own script averages over energy, so counts and shares are approximate.", "A shell's centre is the mean energy of the middle 80% of its filled states, over all its element's atoms, and its marks are the means around their 10% and 90% points. Its count includes its share of the bonds, so a formally empty shell has one too.", "Energies are from the Fermi level, and states are counted down to −12 eV, or −17 for Ti 3d and S 3p. A shell may have gaps between its marks, so its centre is a mean and needn't be a level. Weight in a distant band can pull a mark far out, and the centre too.", "Densities of states are of both spins, and are converged to about 5%, except beside narrow peaks and in dips. Those at the Fermi level are averaged over about 0.1 eV, so beside a steep edge they take in its tail.", "The rest of the states lies in shells that aren't named, such as most elements' outer s, or in no orbital, as between the atoms. Most metals' empty p shells aren't projected on, so their neighbours' counts and shares take in part of that weight.", "The remaining notes are on the crystal's structure and ground state.", "Without a U, r²SCAN can turn an insulating sulfide or selenide with moments into a metal, as r²SCAN did GaV₄S₈ in our tests, though most such metals had no gap in HSE06 either.", "r²SCAN can give a metal moments that are too large, or that the real one lacks, and can choose the wrong order."], "values": {"filled_shells": {"Ni 3d": {"electrons_per_atom": 8.6, "centre_eV": -2.47, "lower_mark_eV": -4.8, "upper_mark_eV": -1.0}, "Ti 3d": {"electrons_per_atom": 2.7, "centre_eV": -3.42, "lower_mark_eV": null, "upper_mark_eV": -0.5}, "S 3p": {"electrons_per_atom": 4.6, "centre_eV": -3.98, "lower_mark_eV": -5.9, "upper_mark_eV": -1.9}}, "states_at_the_fermi_level_per_eV_per_atom": 0.43, "mean_states_per_eV_per_atom_in_ranges_from_the_fermi_level": {"−1.5 to 0 eV": 0.34, "−0.3 to 0 eV": 0.37, "0 to 0.3 eV": 0.43, "0 to 1.5 eV": 0.82}, "shares_at_the_fermi_level_percent": {"Ti 3d": 62, "Ni 3d": 19, "S 3p": 14, "the rest": 5}, "states_at_the_fermi_level_per_eV_per_atom_of_its_element": {"Ni 3d": 0.82, "Ti 3d": 0.87, "S 3p": 0.1}}, "structure": {"cell": {"a": 5.902, "c": 17.081}, "sites": [["Ni", "3a", 0, 0, 0], ["Ti", "3b", 0, 0, 0.5], ["Ti", "6c", 0, 0, 0.1714], ["S", "18f", 0.003, 0.3295, 0.0826]], "relaxed_in": "r²SCAN", "starting_structure": "a measured one from the Crystallography Open Database"}, "ground_state": {"method": "r²SCAN", "program": "our DFT code", "energy_above_hull_meV_per_atom": 0, "magnetic_order": "ferrimagnetic"}, "notes_on_the_results": {"notes": ["Part of Ti 3d lies far down, among the s bands, which pull its lower mark down to −8.4 eV, so that isn't given as a value.", "Within 1.5 eV of the Fermi level the density of states, per eV and atom and averaged over about 0.1 eV, is highest (1.29) at the upper end of that range. Within 1.5 eV of the Fermi level it is lowest (0.18) at −0.80 eV."]}, "run_times": {"this_property": ["Our DFT code, r²SCAN single point with density of states (10 atoms, 7×7×7 k-mesh, 14×14×14 k-mesh for the density of states, spin-polarised): 78 s on 16 vCPUs (AMD EPYC)."]}}